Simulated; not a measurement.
{"formula": "Y5NiRu4", "space_group": "P4/mmm", "property": "optical response and colour of a metal", "method": {"name": "r²SCAN", "program": "dft", "known_error": "In our tests on 21 metals, its reflectance near 633 nm missed the measured one by 4 percentage points in the median, but by 19 to 28 in copper, TiN and AuAl₂, and in an earlier test by 38 in VN."}, "notes": ["The spectrum is that of independent particles, without local fields or spin–orbit coupling. The free electrons' damping isn't calculated, but taken as 0.1 eV. The transitions between bands are smeared by 0.1 eV, and their lifetimes, which would smooth peaks and dips, are left out.", "A reflectance is a flat surface's at normal incidence, and the colour is that of its mirror reflection in daylight. They and ε are means over polarisations. The film is free-standing and has that mean ε, and the sunlight is AM1.5G. The sphere is far smaller than the wavelength, and a value for a range is a mean over photon energy. The dip is the lowest clear local minimum from 390 to 750 nm, and its place is only rough.", "The lowest plasmon is taken as the first energy at which ε₁ rises through zero with an ε₂ under 2, or under 5 if that zero is sharp. The strongest peak of energy loss can lie far higher. Over 8 eV ε₁ often grazes zero, so the plasmon can be many eV wide, and another zero could have counted. Its energy hasn't been tested against measurement."], "values": {"unscreened_plasma_energy_of_free_electrons_eV": 5.25, "least_unscreened_plasma_energy_over_polarisations_eV": 5.18, "polarisation_of_plasmon_and_onset": "none, as they are those of the mean ε", "lowest_plasmon_eV": 11.58, "interband_onset_eV": null, "reflectance_percent": {"450 nm": 38, "550 nm": 43, "633 nm": 52, "650 nm": 54}, "permittivity_at_633_nm": {"ε1": -3.3, "ε2": 11}, "dip_in_reflectance": {"wavelength_nm": 400, "reflectance_percent": 37}, "interband_ε2": {"0.5 eV": 52, "0.75 eV": 29, "1 eV": 20, "1.25 eV": 17, "1.5 eV": 14, "2 eV": 11, "3 eV": 10, "5 eV": 9.7}, "plasmonic_quality_−ε1/ε2_at_633_nm": 0.29, "colour_CIELAB": {"L*": 72, "a*": 4, "b*": 6, "C*": 7}, "sunlight_absorbed_by_an_opaque_piece_percent": 41, "daylight_through_a_10_nm_film_percent": 39, "width_of_hyperbolic_range_eV": 0.0, "absorption_of_a_small_sphere_in_water_um2_per_um3": {"400 to 700 nm": 20, "700 to 1350 nm": 6.9}, "mean_interband_ε2_from_800_to_2500_nm": 24}, "structure": {"cell": {"a": 3.398, "c": 16.836}, "sites": [["Y", "1a", 0, 0, 0], ["Y", "2g", 0, 0, 0.2008], ["Y", "2g", 0, 0, 0.4001], ["Ni", "1d", 0.5, 0.5, 0.5], ["Ru", "2h", 0.5, 0.5, 0.1008], ["Ru", "2h", 0.5, 0.5, 0.3045]], "relaxed_in": "r²SCAN", "starting_structure": "a calculated one from the Alexandria database"}, "ground_state": {"method": "r²SCAN", "program": "dft", "energy_above_hull_meV_per_atom": 18, "magnetic_order": "none"}, "notes_on_the_results": {"notes": ["The free electrons' plasma energy is 5.25 eV (5.3 across c and 5.2 along c). The mean ε₁ first rises through zero at 2.23 eV, but with an ε₂ of 11 that is too damped to count as a plasmon. The lowest zero that is sharp, or has little loss, is the plasmon at 11.58 eV.", "Up to 8 eV, the mean ε₂ of the transitions between bands has a local peak of 16 at 3.9 eV. It is already over 1 at 0.3 eV, the lowest energy that is looked at, so no onset is given. A clear window, in which it stays under 1 just above the plasmon, is looked for only where the plasmon lies under 5 eV.", "The absorption of a small sphere of it in water has no strong, clear peak between 0.5 and 5 eV, but rises to 55 μm² per μm³ by 5 eV. The sphere's plasmon needs ε₁ near −3.5 and a small ε₂.", "From 2.15 eV to 2.31 eV, ε₁ is negative for one polarisation and positive for another, and that is the widest of several such stretches. But to count as hyperbolic it has to be larger in size than ε₂ in both, and no such range is 0.05 eV wide. Within that stretch it comes nearest at 2.19 eV, where ε is −0.92 + 12i across c and 0.80 + 8.5i along c."]}, "run_times": {"this_property": ["r²SCAN single point with independent-particle optics (10 atoms, 324 k-points, 162-point k-mesh for the optics, 177 bands, k·p interpolation between the k-points): 2.0 min on 4 vCPUs (AMD EPYC)."]}}